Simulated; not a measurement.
{"formula": "CsKHgO2", "space_group": "I4mm", "property": "orbital make-up of the electronic states", "method": {"name": "r²SCAN, with Löwdin's projections of the states", "program": "our DFT code", "known_error": "In our tests on 61 crystals, our DFT code and VASP agreed within 0.05 eV on a centre and 1 point on a share nine times in ten, but another choice of orbitals often changes a share by 10 to 60% of itself, and typically moves a centre by 0.1 eV, or by 0.3 for an early metal's d and 0.7 for a metal's p."}, "notes": ["Our DFT code projects the states on free atoms' orbitals, made orthogonal by Löwdin's method, and our own script averages over energy, so counts and shares are approximate.", "A shell's centre is the mean energy of the middle 80% of its filled states, over all its element's atoms, and its marks are the means around their 10% and 90% points. Its count includes its share of the bonds, so a formally empty shell has one too.", "What a shell has below the lowest energy that is counted, as in the 2s bands of N, O and F, is left out, so its count can be short.", "The shares of the highest filled and the lowest empty state are means over any states that are degenerate with them. Those within 0.3 eV can differ, since a flatter band nearby can outweigh that state.", "The empty d shell of Cs isn't projected on, so the other atoms' shares take in part of that weight.", "These states are calculated without spin–orbit coupling, which would split Cs 5p and Hg 5d.", "The remaining notes are on the crystal's structure and ground state.", "The gap in r²SCAN is typically 20 to 30% too narrow, by our tests."], "caution": "Some of these results are doubtful; see the notes after them.", "structure": {"cell": {"a": 4.205, "c": 14.334}, "sites": [["Cs", "2a", 0, 0, 0], ["K", "2a", 0, 0, 0.3355], ["Hg", "2a", 0, 0, 0.6671], ["O", "2a", 0, 0, 0.5299], ["O", "2a", 0, 0, 0.8044]], "relaxed_in": "r²SCAN", "starting_structure": "a calculated one from the Open Quantum Materials Database"}, "values": {"filled_shells": {"Cs 5p": {"electrons_per_atom": 5.9, "centre_eV": -7.38, "lower_mark_eV": -7.8, "upper_mark_eV": -6.3}, "K 3p": {"electrons_per_atom": 6.0, "centre_eV": -13.34, "lower_mark_eV": -13.4, "upper_mark_eV": -13.3}, "Hg 5d": {"electrons_per_atom": 9.6, "centre_eV": -6.49, "lower_mark_eV": -7.0, "upper_mark_eV": -5.8}, "O 2p": {"electrons_per_atom": 5.2, "centre_eV": -1.36, "lower_mark_eV": -4.5, "upper_mark_eV": -0.2}}, "shares_within_0.3_eV_of_the_valence_band_top_percent": {"O 2p": 88, "Hg 5d": 6, "the rest": 6}, "shares_within_0.3_eV_of_the_conduction_band_bottom_percent": {"O 2p": 19, "Hg 5d": 4, "the rest": 77}, "shares_of_the_highest_filled_state_percent": {"O 2p": 88, "Hg 5d": 5, "the rest": 7}, "shares_of_the_lowest_empty_state_percent": {"O 2p": 14, "Hg 5d": 1, "the rest": 84}}, "ground_state": {"method": "r²SCAN", "program": "our DFT code", "energy_above_hull_meV_per_atom": 41, "magnetic_order": "none"}, "notes_on_the_results": {"notes": ["Energies are from the valence-band top, and states are counted down to −12 eV, or −17 for Cs 5p, K 3p and Hg 5d. A shell may have gaps between its marks, so its centre is a mean and needn't be a level. Weight in a distant band can pull a mark far out, and the centre too.", "The highest energy at which Cs 5p holds most of the states is −6.93 eV, and the next band begins 0.05 eV above that. The highest energy at which K 3p holds most of the states is −13.23 eV, and the next band begins 5.25 eV above that.", "The rest of the states lies in shells that aren't named, such as most elements' outer s, or in no orbital, as between the atoms. At the conduction-band bottom it is so large that the named shells are a poor description. Most metals' empty p shells aren't projected on, so their neighbours' counts and shares take in part of that weight."]}, "run_times": {"this_property": ["Our DFT code, r²SCAN single point with density of states (5 atoms, 6×6×6 k-mesh, 14×14×14 k-mesh for the density of states): 56 s on 4 vCPUs (Intel Xeon)."]}}